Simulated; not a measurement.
{"formula": "CsBeCrSe3", "space_group": "Cmcm", "property": "lattice thermal conductivity", "of": {"temperature_K": 600}, "method": {"name": "the phonons' Boltzmann equation with three-phonon, four-phonon and isotope scattering but none by spins, and wave-like tunnelling between branches, on forces from r²SCAN+rVV10", "program": "The DFT code, phono3py 4.13 and FourPhonon 1.3, with our own scripts for the force constants", "known_error": "In our test of r²SCAN near 300 K on 44 crystals that are bonded in three dimensions, it lay typically 13% above single crystals' measured values and 50% above polycrystals', and one in ten was off by a factor of 2. None of those was a metal or a magnet, or held hydrogen."}, "notes": ["The crystal is taken as perfectly ordered, and any mixing of its elements on one kind of site, as in a solid solution, would usually lower the conductivity, and greatly if their masses differ widely.", "The conductivity is a mean over directions, for the perfect lattice as it is at 0 K, whether or not that survives to this temperature.", "The force constants were fitted to the forces in 118 randomly displaced supercells, with Born charges found by perturbation theory with PBEsol+U, on the crystal as relaxed in that, with a U of 2.8 eV on Cr.", "The forces are those of the antiferromagnetic state that was calculated, at 0 K. Heat that the spins carry is left out, and so is their scattering of phonons. That scattering would lower the lattice's part, above all where the spins are disordered. In our test at 300 K, MnF₂, MnO and MnTe, and NiO and Fe₂O₃ with a U, came out at 0.7 to 1.4 times their measured conductivities, but Cr₂O₃ at 3.4 times.", "The strongest bonds set the cubic forces' share, which says little of a loosely held atom.", "The carriers' medians are weighted by the heat that each mode carries, and that of the free path needn't be the product of the other two. These medians follow whichever modes still carry the heat, so more scattering can raise them.", "The carriers' speed along a direction is only its part that way, and the figures that name no direction are of the mean.", "Branches are counted from the lowest at each wavevector.", "The phonons' mesh has 714 wavevectors, and a listed mode's share of the heat is that of all its equivalent wavevectors together. The modes nearest Γ also stand for the longer waves that the mesh misses, so their shares, and those of the lowest frequencies, depend on the mesh. The four-phonon rates are sampled at random, so the lifetime and share of a mode that is scattered mostly that way can be far off.", "Tunnelling between branches is in the conductivity, and is left out of the shares of the heat and of the medians.", "An element's sites are numbered in the order in which the structure lists them.", "The heat capacity and the diffusivity too are the vibrations' alone.", "Wavevectors q are in the reciprocal axes of the conventional cell. After ≡ comes the shortest equivalent one.", "The remaining notes are on the crystal's structure and ground state.", "Without a U, the gap in r²SCAN+rVV10 of a compound with moments on an open d shell can be several times too narrow.", "r²SCAN+rVV10 can choose the wrong magnetic order, or give one to a crystal that really has none."], "values": {"conductivity_W_per_m_K": 1.6, "conductivity_by_axis_W_per_m_K": {"a": 2.8, "b": 0.55, "c": 1.4}, "isotopically_pure_conductivity_W_per_m_K": 1.6, "conductivity_in_100_nm_grains_W_per_m_K": 1.3, "conductivity_by_axis_within_one_100_nm_grain_W_per_m_K": {"a": 2.4, "b": 0.42, "c": 1.1}, "frequency_below_which_heat_is_carried_in_100_nm_grains_cm-1": {"50%": 74, "90%": 161}, "percent_of_heat_by_the_lowest_three_branches_in_100_nm_grains": 37, "lattice_thermal_diffusivity_mm2_per_s": 0.95, "isochoric_heat_capacity_MJ_per_m3_K": 1.66, "heat_carriers": {"median_free_path_nm": 5.9, "median_speed_km_per_s": 1.9, "median_lifetime_ps": 3.4, "percent_of_heat_capacity_that_carries_half_the_heat": 3.6}, "heat_carriers_along_the_best_direction": {"median_speed_km_per_s": 1.6, "median_lifetime_ps": 2.6, "percent_of_heat_capacity_that_carries_half_the_heat": 4.2}, "heat_carriers_along_the_worst_direction": {"median_speed_km_per_s": 1.6, "median_lifetime_ps": 9.5, "percent_of_heat_capacity_that_carries_half_the_heat": 0.14}, "frequency_below_which_heat_is_carried_cm-1": {"50%": 60, "90%": 150}, "percent_of_heat_by_frequency_cm-1": {"0 to 25": 21, "25 to 50": 24, "50 to 75": 12, "75 to 100": 16, "100 to 125": 10, "125 to 150": 7, "150 to 175": 2, "175 to 200": 1, "200 to 225": 1, "225 to 250": 2, "over 250": 4}, "percent_of_heat_by_branch": {"1": 10, "2": 19, "3": 18, "4": 2, "5": 4, "6": 4, "7 to 36": 44}, "modes_that_carry_the_most_heat": [{"branch": 3, "at": "q = (1/17, 0, 0)", "equivalent_wavevectors": 2, "frequency_cm-1": 23, "speed_km_per_s": 4.2, "lifetime_ps": 38, "percent_of_heat": 3.0}, {"branch": 3, "at": "q = (0, 0, 1/7)", "equivalent_wavevectors": 2, "frequency_cm-1": 21, "speed_km_per_s": 4.2, "lifetime_ps": 34, "percent_of_heat": 2.3}, {"branch": 3, "at": "q = (1/17, 0, 1/7)", "equivalent_wavevectors": 4, "frequency_cm-1": 28, "speed_km_per_s": 3.7, "lifetime_ps": 19, "percent_of_heat": 2.0}, {"branch": 2, "at": "q = (0, 0, 1/7)", "equivalent_wavevectors": 2, "frequency_cm-1": 11, "speed_km_per_s": 2.2, "lifetime_ps": 100, "percent_of_heat": 1.9}, {"branch": 2, "at": "q = (1/17, 0, 0)", "equivalent_wavevectors": 2, "frequency_cm-1": 12, "speed_km_per_s": 2.3, "lifetime_ps": 79, "percent_of_heat": 1.8}, {"branch": 2, "at": "q = (1/17, 0, 1/7)", "equivalent_wavevectors": 4, "frequency_cm-1": 20, "speed_km_per_s": 2.7, "lifetime_ps": 31, "percent_of_heat": 1.8}, {"branch": 2, "at": "q = (1/17, 1/3, 0)", "equivalent_wavevectors": 4, "frequency_cm-1": 20, "speed_km_per_s": 2.2, "lifetime_ps": 33, "percent_of_heat": 1.5}, {"branch": 1, "at": "q = (1/17, 1/3, 1/7)", "equivalent_wavevectors": 8, "frequency_cm-1": 21, "speed_km_per_s": 2.0, "lifetime_ps": 22, "percent_of_heat": 1.4}], "heat_capacity_weighted_anharmonic_linewidth_percent_of_frequency": 3.4, "cubic_forces_at_classical_thermal_displacements_percent_of_harmonic": 29, "four_phonon_percent_of_heat_carrying_phonons_scattering": 19, "tunnelling_percent_of_conductivity": 7}, "structure": {"cell": {"a": 3.757, "b": 15.751, "c": 9.883}, "sites": [["Cs", "4c", 0, 0.2575, 0.25], ["Be", "4c", 0, 0.5347, 0.25], ["Cr", "4a", 0, 0, 0], ["Se", "4c", 0, 0.9501, 0.25], ["Se", "8f", 0, 0.3952, 0.5561]], "relaxed_in": "r²SCAN+rVV10", "starting_structure": "a calculated one from the Open Quantum Materials Database"}, "ground_state": {"method": "r²SCAN+rVV10", "program": "dft", "energy_above_hull_meV_per_atom": 0, "magnetic_order": "antiferromagnetic"}, "notes_on_the_results": {"notes": ["The conductivity would be 26% higher without four-phonon scattering, and 1% lower in the relaxation-time approximation.", "Our own correction for the longest sound waves, which phono3py's mesh samples poorly, gives 8% of the conductivity.", "The grains' walls are taken to scatter every phonon. The conductivity in grains includes 0.11 W/(m K) of tunnelling, which was calculated again with the walls' scattering added to the modes' widths. The values by axis within one grain include tunnelling.", "Tunnelling isn't calculated again for the mean values without four-phonon scattering and with one isotope of each element, but is held at 0.10 W/(m K).", "By the fitted force constants, the lowest optical mode at Γ is 45 cm⁻¹, moving the atoms mostly along a, with 92% of its kinetic energy on Cs; and the lowest mode of the waves that double the cell, at the zone-boundary point q = (1, 0, 0) ≡ (0, 1, 0), is 30 cm⁻¹, moving the atoms mostly along c, with 77% of its kinetic energy on Se (45% on Se2 and 32% on Se1) and 19% on Cr. Under 40 cm⁻¹ the fit can be off by tens of cm⁻¹, and can hide a weak instability. A mode can be low because its atoms are heavy, so these shares needn't show which atom is held most loosely.", "A separate calculation of its harmonic spectrum, by frozen waves, found no imaginary mode at its own wavevectors."]}, "run_times": {"this_property": ["Drawing of randomly displaced supercells: 1 s on 4 vCPUs (Intel Xeon).", "r²SCAN+rVV10 single point, 122 runs (spin-polarised): from 12 s (36 atoms, 2×2×2 k-mesh) to 3.7 min (60 atoms, 18 k-points) on 16 vCPUs, summing to 1.7 h.", "PBEsol+U single point (12 atoms, 48 k-points, spin-polarised): 26 s on 4 vCPUs (Intel Xeon).", "PBEsol+U single point, 2 runs (12 atoms, spin-polarised): 18 s (160 k-points) and 19 s (144 k-points) on 16 vCPUs (Intel Xeon).", "PBEsol+U relaxation (12 atoms, 81 k-points, spin-polarised, 5 steps): 31 s on 16 vCPUs (Intel Xeon).", "PBEsol+U single point with band energies, 2 runs (12 atoms, 144 k-points, spin-polarised): 21 s (bands at 27 k-points) and 50 s (bands at 139 k-points) on 16 vCPUs (Intel Xeon).", "PBEsol+U DFPT permittivity and Born charges with their ground state (12 atoms, 80 k-points, 270-point k-mesh for the density and further k-points of its own for the field's response, spin-polarised): 8.1 min on 16 vCPUs (Intel Xeon).", "phono3py and FourPhonon, phonon Boltzmann transport with three-phonon scattering and randomly sampled four-phonon processes, after a fit of force constants to given forces (12 atoms, 714 three-phonon q-points): 3.2 min on 16 vCPUs (AMD EPYC).", "Together these used 30 vCPU-hours."]}}